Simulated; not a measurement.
{"series": "Core levels of the products of the adsorption of Hacac on the bare (100) faces of group IV", "what_changes": "the crystal", "about": "These values are gathered from the members' own records, and the series may have further members that aren't given here. A pair of members is compared in the methods that have both. The methods disagree on it if two put it in opposite orders, each by more than any stated margin, and it's otherwise too close to tell if one is within that margin. Signs are counted likewise. A percentage is null where the mean size is within the margin. Agreement between methods doesn't show that they're right.", "quantities": [{"quantity": "O 1s binding energy from the clean face's vacuum level, in eV", "methods_and_checks": ["Plane-wave PAW DFT in VASP 6.6.1, as the difference of total energies with and without a core hole, corrected on a surface for the hole's periodic images. Each functional takes the same structure, which r²SCAN+rVV10 in our DFT code relaxed, mostly from a learned potential's proposal. Each element's binding energies are tied to one measured line, so the functionals' agreement on their size shows little, and it's their changes between members that test them. The runs have a frozen core, and on our test molecules r²SCAN's 2p shifts of Al, Si, P and S were on average 6 to 7% larger than all-electron PySCF's, by up to 0.6 eV, and some metals' were off by as large a share or more. A small shift whose initial- and final-state parts nearly cancel can be off by a larger one. A member with unlike atoms of an element gives the sort that its note names. Unless the quantity names an element, that atom can be of another element from one member to the next, as the one that binds comes first. Outside metals each face has its own zero, its vacuum level, so a change of binding energy between faces includes that of their potentials, and spectra wouldn't show it as it stands. Members can differ in their site and coverage, and their own records have the known errors."], "members": [{"member": "bare diamond(100), with symmetric dimers (2×1)", "note": "1s of O in C5H7O2, bonded to C, and to C of the surface", "r²SCAN": 537.93, "HSE06": 537.92, "PBEsol": 538.01}, {"member": "bare Si(100), with buckled dimers (p(2×2))", "note": "1s of O in C5H7O, bonded to C, and to Si of the surface; its own record has a doubt. Its energy was slow to settle, probably as electrons drifted into a level that the hole pulls down, so every functional's value may include some or all of that transfer.", "HSE06": 537.86, "PBEsol": 537.68}]}, {"quantity": "shift from free Hacac's O bonded to C, in eV", "methods_and_checks": ["Plane-wave PAW DFT in VASP 6.6.1, as the difference of total energies with and without a core hole, corrected on a surface for the hole's periodic images. Each functional takes the same structure, which r²SCAN+rVV10 in our DFT code relaxed, mostly from a learned potential's proposal. Each element's binding energies are tied to one measured line, so the functionals' agreement on their size shows little, and it's their changes between members that test them. The runs have a frozen core, and on our test molecules r²SCAN's 2p shifts of Al, Si, P and S were on average 6 to 7% larger than all-electron PySCF's, by up to 0.6 eV, and some metals' were off by as large a share or more. A small shift whose initial- and final-state parts nearly cancel can be off by a larger one. A member with unlike atoms of an element gives the sort that its note names. Unless the quantity names an element, that atom can be of another element from one member to the next, as the one that binds comes first. Outside metals each face has its own zero, its vacuum level, so a change of binding energy between faces includes that of their potentials, and spectra wouldn't show it as it stands. Members can differ in their site and coverage, and their own records have the known errors."], "members": [{"member": "bare diamond(100), with symmetric dimers (2×1)", "note": "1s of O in C5H7O2, bonded to C, and to C of the surface; counted from free Hacac's O bonded to C", "HSE06": 0.74, "PBEsol": 0.68}, {"member": "bare Si(100), with buckled dimers (p(2×2))", "note": "1s of O in C5H7O, bonded to C, and to Si of the surface; counted from free Hacac's O bonded to C; its own record has a doubt. Its energy was slow to settle, probably as electrons drifted into a level that the hole pulls down, so every functional's value may include some or all of that transfer.", "HSE06": 0.68, "PBEsol": 0.35}]}, {"quantity": "C 1s binding energy from the clean face's vacuum level, in eV", "methods_and_checks": ["Plane-wave PAW DFT in VASP 6.6.1, as the difference of total energies with and without a core hole, corrected on a surface for the hole's periodic images. Each functional takes the same structure, which r²SCAN+rVV10 in our DFT code relaxed, mostly from a learned potential's proposal. Each element's binding energies are tied to one measured line, so the functionals' agreement on their size shows little, and it's their changes between members that test them. The runs have a frozen core, and on our test molecules r²SCAN's 2p shifts of Al, Si, P and S were on average 6 to 7% larger than all-electron PySCF's, by up to 0.6 eV, and some metals' were off by as large a share or more. A small shift whose initial- and final-state parts nearly cancel can be off by a larger one. A member with unlike atoms of an element gives the sort that its note names. Unless the quantity names an element, that atom can be of another element from one member to the next, as the one that binds comes first. Outside metals each face has its own zero, its vacuum level, so a change of binding energy between faces includes that of their potentials, and spectra wouldn't show it as it stands. Members can differ in their site and coverage, and their own records have the known errors."], "members": [{"member": "bare diamond(100), with symmetric dimers (2×1)", "note": "1s of C in C5H7O2, bonded to O and 2 C, and to C of the surface", "r²SCAN": 291.91, "HSE06": 292.02, "PBEsol": 291.98}, {"member": "bare Si(100), with buckled dimers (p(2×2))", "note": "1s of C in C5H7O, bonded to 2 C, and to Si of the surface; its own record has a doubt. Its energy was slow to settle, probably as electrons drifted into a level that the hole pulls down, so every functional's value may include some or all of that transfer.", "r²SCAN": 289.13, "HSE06": 289.44, "PBEsol": 289.16}], "agreement": {"margin": 0.1, "all methods": {"on_each_member's_sign": {"agree": 2, "disagree": 0}, "on_each_pair's_order": {"agree": 1, "disagree": 0}}, "HSE06 against r²SCAN": {"on_each_member's_sign": {"agree": 2, "disagree": 0}, "on_each_pair's_order": {"agree": 1, "disagree": 0}, "mean_difference": 0.21, "mean_absolute_difference_as_percent_of_the_mean_size": 0.1, "mean_absolute_difference_in_changes_between_members_as_percent_of_their_mean_size": 7.2}, "PBEsol against r²SCAN": {"on_each_member's_sign": {"agree": 2, "disagree": 0}, "on_each_pair's_order": {"agree": 1, "disagree": 0}, "mean_difference": 0.05, "mean_absolute_difference_as_percent_of_the_mean_size": 0.0, "mean_absolute_difference_in_changes_between_members_as_percent_of_their_mean_size": 1.4}}}, {"quantity": "shift from free Hacac's C bonded to O and 2 C, in eV", "methods_and_checks": ["Plane-wave PAW DFT in VASP 6.6.1, as the difference of total energies with and without a core hole, corrected on a surface for the hole's periodic images. Each functional takes the same structure, which r²SCAN+rVV10 in our DFT code relaxed, mostly from a learned potential's proposal. Each element's binding energies are tied to one measured line, so the functionals' agreement on their size shows little, and it's their changes between members that test them. The runs have a frozen core, and on our test molecules r²SCAN's 2p shifts of Al, Si, P and S were on average 6 to 7% larger than all-electron PySCF's, by up to 0.6 eV, and some metals' were off by as large a share or more. A small shift whose initial- and final-state parts nearly cancel can be off by a larger one. A member with unlike atoms of an element gives the sort that its note names. Unless the quantity names an element, that atom can be of another element from one member to the next, as the one that binds comes first. Outside metals each face has its own zero, its vacuum level, so a change of binding energy between faces includes that of their potentials, and spectra wouldn't show it as it stands. Members can differ in their site and coverage, and their own records have the known errors."], "members": [{"member": "bare diamond(100), with symmetric dimers (2×1)", "note": "1s of C in C5H7O2, bonded to O and 2 C, and to C of the surface; counted from free Hacac's C bonded to O and 2 C (the mean of 2 such atoms, at 292.87 eV in r²SCAN)", "r²SCAN": -0.96, "HSE06": -1.03, "PBEsol": -0.87}, {"member": "bare Si(100), with buckled dimers (p(2×2))", "note": "1s of C in C5H7O, bonded to 2 C, and to Si of the surface; counted from free Hacac's C bonded to O and 2 C (the mean of 2 such atoms, at 292.87 eV in r²SCAN); its own record has a doubt. Its energy was slow to settle, probably as electrons drifted into a level that the hole pulls down, so every functional's value may include some or all of that transfer.", "r²SCAN": -3.74, "HSE06": -3.61, "PBEsol": -3.69}], "agreement": {"margin": 0.1, "all methods": {"on_each_member's_sign": {"agree": 2, "disagree": 0}, "on_each_pair's_order": {"agree": 1, "disagree": 0}}, "HSE06 against r²SCAN": {"on_each_member's_sign": {"agree": 2, "disagree": 0}, "on_each_pair's_order": {"agree": 1, "disagree": 0}, "mean_difference": 0.03, "mean_absolute_difference_as_percent_of_the_mean_size": 4.3, "mean_absolute_difference_in_changes_between_members_as_percent_of_their_mean_size": 7.2}, "PBEsol against r²SCAN": {"on_each_member's_sign": {"agree": 2, "disagree": 0}, "on_each_pair's_order": {"agree": 1, "disagree": 0}, "mean_difference": 0.07, "mean_absolute_difference_as_percent_of_the_mean_size": 3.0, "mean_absolute_difference_in_changes_between_members_as_percent_of_their_mean_size": 1.4}}}, {"quantity": "shift from free Hacac's C bonded to H and 2 C, in eV", "methods_and_checks": ["Plane-wave PAW DFT in VASP 6.6.1, as the difference of total energies with and without a core hole, corrected on a surface for the hole's periodic images. Each functional takes the same structure, which r²SCAN+rVV10 in our DFT code relaxed, mostly from a learned potential's proposal. Each element's binding energies are tied to one measured line, so the functionals' agreement on their size shows little, and it's their changes between members that test them. The runs have a frozen core, and on our test molecules r²SCAN's 2p shifts of Al, Si, P and S were on average 6 to 7% larger than all-electron PySCF's, by up to 0.6 eV, and some metals' were off by as large a share or more. A small shift whose initial- and final-state parts nearly cancel can be off by a larger one. A member with unlike atoms of an element gives the sort that its note names. Unless the quantity names an element, that atom can be of another element from one member to the next, as the one that binds comes first. Outside metals each face has its own zero, its vacuum level, so a change of binding energy between faces includes that of their potentials, and spectra wouldn't show it as it stands. Members can differ in their site and coverage, and their own records have the known errors."], "members": [{"member": "bare diamond(100), with symmetric dimers (2×1)", "note": "1s of C in C5H7O2, bonded to H and 2 C, and to C of the surface; counted from free Hacac's C bonded to H and 2 C", "r²SCAN": 0.28, "HSE06": 0.33, "PBEsol": 0.26}, {"member": "bare Si(100), with buckled dimers (p(2×2))", "note": "1s of C in C5H7O, bonded to H and 2 C; counted from free Hacac's C bonded to H and 2 C; its own record has a doubt. Its energy was slow to settle, probably as electrons drifted into a level that the hole pulls down, so every functional's value may include some or all of that transfer.", "HSE06": -0.3, "PBEsol": -0.7}]}, {"quantity": "shift from free Hacac's C bonded to 3 H and C, in eV", "methods_and_checks": ["Plane-wave PAW DFT in VASP 6.6.1, as the difference of total energies with and without a core hole, corrected on a surface for the hole's periodic images. Each functional takes the same structure, which r²SCAN+rVV10 in our DFT code relaxed, mostly from a learned potential's proposal. Each element's binding energies are tied to one measured line, so the functionals' agreement on their size shows little, and it's their changes between members that test them. The runs have a frozen core, and on our test molecules r²SCAN's 2p shifts of Al, Si, P and S were on average 6 to 7% larger than all-electron PySCF's, by up to 0.6 eV, and some metals' were off by as large a share or more. A small shift whose initial- and final-state parts nearly cancel can be off by a larger one. A member with unlike atoms of an element gives the sort that its note names. Unless the quantity names an element, that atom can be of another element from one member to the next, as the one that binds comes first. Outside metals each face has its own zero, its vacuum level, so a change of binding energy between faces includes that of their potentials, and spectra wouldn't show it as it stands. Members can differ in their site and coverage, and their own records have the known errors."], "members": [{"member": "bare diamond(100), with symmetric dimers (2×1)", "note": "1s of C in C5H7O2, bonded to 3 H and C; counted from free Hacac's C bonded to 3 H and C (the mean of 2 such atoms, at 291.05 eV in r²SCAN, which lie from 290.88 to 291.21)", "r²SCAN": -0.94, "HSE06": -0.98, "PBEsol": -0.95}, {"member": "bare Si(100), with buckled dimers (p(2×2))", "note": "1s of C in C5H7O, bonded to 3 H and C; counted from free Hacac's C bonded to 3 H and C (the mean of 2 such atoms, at 291.05 eV in r²SCAN, which lie from 290.88 to 291.21); its own record has a doubt. Its energy was slow to settle, probably as electrons drifted into a level that the hole pulls down, so every functional's value may include some or all of that transfer.", "r²SCAN": -0.88, "HSE06": -0.79, "PBEsol": -1.04}], "agreement": {"margin": 0.1, "all methods": {"on_each_member's_sign": {"agree": 2, "disagree": 0}, "on_each_pair's_order": {"agree": 0, "disagree": 0, "too_close_to_tell": 1}}, "HSE06 against r²SCAN": {"on_each_member's_sign": {"agree": 2, "disagree": 0}, "on_each_pair's_order": {"agree": 0, "disagree": 0, "too_close_to_tell": 1}, "mean_difference": 0.025, "mean_absolute_difference_as_percent_of_the_mean_size": 7.1, "mean_absolute_difference_in_changes_between_members_as_percent_of_their_mean_size": null}, "PBEsol against r²SCAN": {"on_each_member's_sign": {"agree": 2, "disagree": 0}, "on_each_pair's_order": {"agree": 0, "disagree": 0, "too_close_to_tell": 1}, "mean_difference": -0.085, "mean_absolute_difference_as_percent_of_the_mean_size": 9.3, "mean_absolute_difference_in_changes_between_members_as_percent_of_their_mean_size": null}}}, {"quantity": "shift from the substrate's own line, of a surface atom that the species has changed, in eV", "methods_and_checks": ["Plane-wave PAW DFT in VASP 6.6.1, as the difference of total energies with and without a core hole, corrected on a surface for the hole's periodic images. Each functional takes the same structure, which r²SCAN+rVV10 in our DFT code relaxed, mostly from a learned potential's proposal. Each element's binding energies are tied to one measured line, so the functionals' agreement on their size shows little, and it's their changes between members that test them. The runs have a frozen core, and on our test molecules r²SCAN's 2p shifts of Al, Si, P and S were on average 6 to 7% larger than all-electron PySCF's, by up to 0.6 eV, and some metals' were off by as large a share or more. A small shift whose initial- and final-state parts nearly cancel can be off by a larger one. A member with unlike atoms of an element gives the sort that its note names. Unless the quantity names an element, that atom can be of another element from one member to the next, as the one that binds comes first. Outside metals each face has its own zero, its vacuum level, so a change of binding energy between faces includes that of their potentials, and spectra wouldn't show it as it stands. Members can differ in their site and coverage, and their own records have the known errors."], "members": [{"member": "bare diamond(100), with symmetric dimers (2×1)", "note": "1s of surface C bonded to 3 C, and to O of the species", "r²SCAN": 0.85, "HSE06": 0.92, "PBEsol": 0.82}, {"member": "bare Si(100), with buckled dimers (p(2×2))", "note": "2p3/2 of surface Si bonded to 3 Si, and to O of the species", "r²SCAN": 0.82, "HSE06": 0.84, "PBEsol": 0.73}], "agreement": {"margin": 0.1, "all methods": {"on_each_member's_sign": {"agree": 2, "disagree": 0}, "on_each_pair's_order": {"agree": 0, "disagree": 0, "too_close_to_tell": 1}}, "HSE06 against r²SCAN": {"on_each_member's_sign": {"agree": 2, "disagree": 0}, "on_each_pair's_order": {"agree": 0, "disagree": 0, "too_close_to_tell": 1}, "mean_difference": 0.045, "mean_absolute_difference_as_percent_of_the_mean_size": 5.4, "mean_absolute_difference_in_changes_between_members_as_percent_of_their_mean_size": null}, "PBEsol against r²SCAN": {"on_each_member's_sign": {"agree": 2, "disagree": 0}, "on_each_pair's_order": {"agree": 0, "disagree": 0, "too_close_to_tell": 1}, "mean_difference": -0.06, "mean_absolute_difference_as_percent_of_the_mean_size": 7.2, "mean_absolute_difference_in_changes_between_members_as_percent_of_their_mean_size": null}}}]}